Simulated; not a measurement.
{"material": "amorphous Ge₂₈In₁₈Se₅₄", "nominal_atomic_percent": {"Ge": 28.0, "In": 18.0, "Se": 54.0}, "how_its_cells_were_made": "A learned potential (a NEP) cooled 6 melts of about 100 atoms (starting temperature 1200 K) at 0.7 to 2.1 K/ps, under 0.3 GPa, and another, PET-MAD, annealed them. VASP, in r²SCAN+rVV10 without spin, then relaxed each glass's atoms and volume at 0 K. The melts were cooled under a load, which was chosen to bring six trial glasses near their measured densities. So fast a quench leaves more disorder than a real glass has, and the composition may really crystallise or unmix.", "remarks": ["Some of these results are doubtful; see the notes after them."], "cell": "Number 1 of 5. One cell's values scatter about the glass's.", "atoms_in_the_cell": {"Ge": 28, "In": 18, "Se": 54}, "structure": {"method": "A learned potential's quench, last relaxed in r²SCAN+rVV10 by our DFT code.", "cubic_cell_side_angstrom": 13.93, "positions_angstrom": {"Ge": [[0.47, 12.4, 9.1], [2.0, 3.47, 7.75], [5.0, 5.79, 5.99], [5.09, 10.72, 12.77], [8.32, 5.3, 1.12], [1.75, 0.06, 6.22], [10.49, 12.26, 5.31], [10.51, 2.93, 12.91], [4.89, 6.6, 13.6], [10.45, 9.14, 2.99], [10.88, 2.46, 9.36], [0.68, 12.67, 4.33], [2.56, 5.26, 5.82], [13.01, 5.23, 5.07], [8.5, 0.34, 1.59], [6.93, 6.26, 11.58], [1.47, 1.75, 13.13], [1.42, 13.01, 1.96], [2.38, 0.17, 8.69], [7.79, 13.58, 13.21], [8.78, 5.64, 9.88], [4.78, 9.27, 10.84], [8.02, 0.72, 9.65], [5.62, 12.18, 7.21], [9.0, 12.39, 3.15], [1.43, 5.71, 3.64], [2.71, 5.25, 0.41], [11.03, 12.47, 9.31]], "In": [[6.42, 8.49, 7.84], [13.21, 9.17, 10.6], [12.07, 1.52, 5.01], [4.02, 13.03, 13.19], [0.45, 9.4, 2.32], [9.34, 4.53, 6.35], [10.2, 9.51, 8.63], [5.19, 13.5, 3.91], [10.47, 3.96, 2.79], [12.83, 5.78, 8.97], [5.22, 2.21, 6.55], [7.52, 9.63, 1.17], [3.27, 9.0, 5.02], [11.16, 7.43, 12.9], [3.01, 7.07, 8.98], [5.78, 2.88, 0.41], [0.16, 5.06, 13.5], [12.36, 12.7, 13.14]], "Se": [[13.71, 2.92, 12.02], [0.63, 10.34, 4.76], [10.99, 5.49, 10.88], [5.88, 0.8, 12.41], [12.66, 11.55, 7.62], [13.74, 1.3, 6.91], [1.95, 13.76, 11.9], [5.93, 5.31, 1.73], [9.55, 2.28, 4.83], [13.81, 7.55, 12.62], [4.91, 9.14, 0.66], [7.07, 8.59, 10.6], [9.95, 0.52, 8.04], [7.49, 11.19, 12.73], [8.47, 3.34, 8.96], [8.03, 3.74, 13.07], [0.28, 1.04, 1.15], [3.24, 7.66, 11.58], [12.78, 8.21, 8.23], [1.27, 10.73, 10.63], [12.83, 13.79, 10.39], [11.82, 3.94, 7.43], [11.54, 4.99, 0.43], [12.31, 13.16, 3.65], [8.43, 7.91, 2.92], [10.48, 1.63, 1.23], [3.66, 13.83, 1.7], [4.0, 9.63, 8.63], [1.83, 7.44, 6.61], [10.06, 10.97, 1.45], [12.2, 8.01, 1.87], [3.44, 3.3, 12.95], [3.92, 11.58, 5.54], [3.29, 1.51, 4.83], [5.74, 7.94, 5.18], [1.36, 5.08, 9.64], [10.84, 9.85, 5.19], [2.73, 4.03, 2.45], [6.75, 1.65, 2.55], [7.58, 10.86, 7.59], [6.8, 11.42, 3.19], [9.5, 0.31, 11.71], [10.66, 6.02, 4.48], [6.77, 0.12, 6.08], [13.07, 3.35, 3.46], [4.24, 2.94, 8.76], [10.87, 9.77, 11.61], [2.55, 7.79, 2.71], [1.06, 11.15, 0.51], [8.94, 6.82, 7.76], [6.61, 4.15, 5.31], [8.44, 7.24, 13.43], [4.58, 13.04, 9.15], [5.41, 6.05, 8.39]]}}, "density": {"method": "The volume that VASP's r²SCAN+rVV10 gave after the learned potential's quench.", "known_error": "It was about 4% under the measured density in 32 chalcogenide glasses and films.", "g_per_cm3": 5.14}, "thermal_conductivity": {"method": "Calculated by the harmonic theory of Allen and Feldman, in r²SCAN+rVV10 without spin, by our plane-wave PAW DFT code. That relaxed the cell's atoms again at its volume, to 0.003 eV/Å, and found its force constants by perturbation theory, at 300 eV and Γ. They were interpolated to 4×4×4 wavevectors, with the long-ranged forces of the Born charges. A mode's diffusivity sums its couplings to the others by the heat flux, and we gave that sum's delta function a Gaussian's standard deviation of 0.4 meV, which is four spacings of the lower half of the modes. The modes have Bose–Einstein statistics, and the structure is frozen at every temperature. Anharmonicity, the long free paths of sound waves, any electrons' heat and a film's interfaces are left out.", "known_error": "It usually reads low, and it failed its check on changes. For about 35 chalcogenide glasses and films at room temperature, it gave a median of about 0.75 of the measured value, and 0.6 to 1.15 for eight in ten. Most bulk selenides read about 0.7, as did Ge₂Sb₂Te₅, the best-measured film, while one laboratory's films and two Te-rich glasses mostly read high. It followed the changes among bulk Ge–Ga–Se glasses, but among like tellurides it did worse than assuming none. Other temperatures are unchecked, and many such glasses soften or crystallise below 600 K.", "at_300_k_w_per_m_k": 0.205, "along_x_y_and_z_at_300_k_w_per_m_k": [0.215, 0.23, 0.171], "by_temperature_w_per_m_k": {"100 K": 0.181, "150 K": 0.195, "200 K": 0.201, "250 K": 0.204, "300 K": 0.205, "400 K": 0.207, "500 K": 0.208, "600 K": 0.208}}, "dielectric_response": {"method": "Perturbation theory in r²SCAN+rVV10 by our DFT code, on one shifted k-point, with the ions' part from the harmonic modes at Γ. One soft mode can dominate that part in a cell.", "known_error": "These weren't checked against measurements, and defect levels in a quenched cell's gap can inflate them. In 99 chalcogenide cells the electronic constant was a median 6% above that of a method in VASP, and the static one 9%. In this cell, the program warned that the k-points may be too few for this response.", "electronic_dielectric_constant": 11.6, "static_dielectric_constant": 25.8, "mean_born_charges_e": {"Ge": 2.07, "In": 3.18, "Se": -2.13}}, "notes_on_the_results": {"remarks": ["1 of the 6 melts showed Bragg peaks at first, and ended amorphous only when cooled again, faster.", "1 of the 6 melts ended with crystallites or stacked layers, and is left out."]}, "run_times": ["r²SCAN+rVV10 relaxation, perturbation theory with a field and Allen–Feldman sums in our DFT code (100 atoms): 962 s on 16 vCPUs (AMD EPYC)."]}